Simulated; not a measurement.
{"formula": "BaSn2", "space_group": "P-3m1", "property": "phonon-limited electrical resistivity", "method": {"name": "An attempt at harmonic phonons and their coupling to the electrons by linear response in PBEsol, with spin–orbit coupling, and then at the Boltzmann equation, whose result our own script scales to the converged plasma energy", "program": "dft"}, "notes": ["The DFT code relaxed the crystal again in PBEsol, where its volume is 4.4% smaller and its cell's proportions change by 3%. Linear response gave its harmonic phonons and their coupling to the electrons, with spin–orbit coupling, on a mesh that stands for a supercell 14 Å wide. The electrons' smearing of 0.4 eV, with which the phonons were calculated, can hide a weak charge-density wave. For the sums over the Fermi surface, the phonons and their coupling were interpolated onto a much denser mesh.", "The second relaxation has no spin–orbit coupling.", "It's in PBEsol since the DFT code's linear response in r²SCAN doesn't take spin–orbit coupling."], "caution": "Some of these results are doubtful; see the notes after them.", "structure": {"cell": {"a": 4.705, "c": 5.623}, "sites": [["Ba", "1a", 0, 0, 0], ["Sn", "2d", "1/3", "2/3", 0.3972]], "relaxed_in": "r²SCAN", "starting_structure": "a measured one from the Crystallography Open Database"}, "values": {"resistivity_300K_microohm_cm": null}, "ground_state": {"method": "r²SCAN", "program": "dft", "energy_above_hull_meV_per_atom": 0, "magnetic_order": "none"}, "notes_on_the_results": {"notes": ["No value is given. It is a semimetal or a poor metal, with a plasma energy of 1.0 eV in PBEsol, whose few carriers depend too much on the functional and the mesh.", "The run's numbers follow all the same. They may be far off.", "By the Boltzmann equation, phonons give a perfect crystal 71.5 μΩ cm at 300 K, as the inverse of its mean conductivity. It is 57.6 in the plane of a and b, and 138 along c.", "Carriers, in PBEsol: a plasma energy of 1.01 eV, 0.08 states per eV per atom at the Fermi level, and a root mean square speed of 0.41 × 10⁶ m/s. The plasma energy is a root mean square over directions. It is 1.13 in the plane of a and b, and 0.724 along c.", "Scattering: λ = 0.07, and λ_tr = 0.06 with each collision counted by how much it turns the current. Half of λ_tr comes from phonons under 9.9 meV. The lifetime, by Drude's formula, is 66.9 fs.", "In μΩ cm, the resistivity is 1207 λ_tr over the square of the plasma energy in eV, times 0.98 for how fully 300 K excites the phonons, and times 0.96 for the rest: the current favours the states that scatter least, and the bands change within kT of the Fermi level. With only the temperature and the phonons' excitation changed, as in Ziman's formula, it rises by 0.344% per K at 300 K, and falls to 15 μΩ cm at 77 K, where that formula errs high. Half of the resistivity at 77 K comes from phonons under 8.3 meV.", "The mean free path, weighted by the current, is 35.8 nm. A square wire 8 nm wide along a, the best of three directions at right angles, would have 252 μΩ cm, if its walls scatter every electron diffusely. Wires in other directions may differ: in our two tests on cubic metals, they gave up to 7% more in NiAl, and about twice as much in ReO₃.", "By Drude's formula, the resistivity is scaled from the plasma energy on the Fermi surface's mesh to the converged one. The mean free path isn't scaled, and its change with the mesh isn't given. With an eighth of the points on the mesh for the Fermi surface, the resistivity comes out 30% higher, and changes by up to 30% along single directions, and the wire's differs by 24%. The density of states on the mesh for the Fermi surface is 17% below the converged one, so λ is probably about as much too low. The figure that is given for the states at the Fermi level is the converged one, and not the mesh's. The phonons' own mesh wasn't refined. At q = (0.5, 0, 0) and q = (0.5, 0, 0.5) in the reciprocal axes of the cell that is given, where a distortion would double the primitive cell, the phonons are merely interpolated, so an instability there could be missed.", "The remaining notes are on the crystal's structure and ground state.", "The ground state's bands, in r²SCAN, touch or overlap only slightly, and that functional can close a real gap."], "on_the_method": {"known_error": "In our tests on 16 heavy metals it gave 0.6 to 1.3 times the measured resistivities, and typically 0.85 times. Those runs had passed the checks that this one failed."}}, "run_times": {"this_property": ["PBEsol single point, 2 runs (3 atoms): 5 s (100 k-points) and 6 s (448 k-points) on 4 vCPUs (AMD EPYC).", "PBEsol relaxation (3 atoms, 180 k-points, 7 steps): 9 s on 4 vCPUs (AMD EPYC).", "PBEsol relaxation (3 atoms, 2,304 k-points, 5 steps): 13 s on 16 vCPUs (AMD EPYC).", "PBEsol+SOC DFPT electron–phonon coupling with its ground state, Boltzmann resistivity and Eliashberg equations (3 atoms, 486 k-points, 18-point q-mesh, 9,216-point fine k- and q-mesh): 21 min on 60 vCPUs (AMD EPYC).", "Together these used 21 vCPU-hours."]}}